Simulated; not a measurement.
{"formula": "KYS2", "space_group": "R-3m", "property": "relaxed structure and formation energy", "method": {"name": "r²SCAN+rVV10", "program": "dft", "known_error": "On compounds with a large volume per atom in our tests, it missed measured formation enthalpies by 0.06 eV per atom and volumes by 1.7% on average. Its competing phases and elements may have used one too. Put on one zero, their energies agreed within 0.13 meV per atom in nine of ten, but about one magnetic run in fifty ended in another state."}, "notes": ["A learned potential took the relaxation's first steps, and DFT finished it. No distortion of lower symmetry was looked for, except any that an order of spins or orbitals brings, so the crystal may be unstable against one.", "The hull is built from a list of measured and predicted phases of these elements, in the same method. Most of those were relaxed by a learned potential and then loosely by DFT, which in a few left the potential's cell as it was.", "In our tests the cohesive energies of 22 transition metals missed by 0.4 eV per atom on average, and a compound carries its elements' errors in proportion.", "The formation energy is relative to bcc K, hcp Y (ferromagnetic in r²SCAN+rVV10, unlike the real metal; the moments lower that metal by about 40 meV per Y atom) and orthorhombic S₈.", "Our list of phases has no other structure of this formula, so none was compared.", "The gap in r²SCAN+rVV10 is typically 20 to 30% too narrow, by our tests."], "values": {"formation_energy_eV_per_atom": -2.206, "energy_above_hull_meV_per_atom": 0, "cohesive_energy_eV_per_atom": 5.06, "band_gap_eV": 2.67, "gap_is_direct": false, "least_direct_gap_eV": 3.38, "density_g_per_cm3": 3.13, "volume_Å3_per_atom": 25.49, "magnetic_order": "none", "dimensions_of_bonding": 3, "is_polar": false, "nearest_neighbours_Å": {"Y–S": 2.76, "K–S": 3.16}, "neighbours": {"K": "6 S at 3.16 Å [KS₆ octahedron, angles 79 to 101°]", "Y": "6 S at 2.76 Å [YS₆ octahedron, angles 86 to 94°]", "S": "3 Y at 2.76 Å and 3 K at 3.16 Å"}, "lowest_mixture_of_other_formulas": [{"formula": "Y2S3", "space_group": "Pnma", "share_of_atoms": 0.625, "formation_energy_eV_per_atom": -2.427, "structure_is_from": "the Materials Project"}, {"formula": "K2S", "space_group": "Fm-3m", "share_of_atoms": 0.375, "formation_energy_eV_per_atom": -1.27, "structure_is_from": "the Materials Project"}], "energy_above_that_mixture_meV_per_atom": -213}, "measured": ["Measured at 293 K: a = 4.022 Å and c = 21.884 Å (Fábry et al., Acta Crystallographica B, 2014; COD 2105803). The relaxed volume is 0.2% smaller. In the measured cell, the relaxed fractional coordinates put every atom within 0.01 Å of its measured place.", "The measured optical gap is 4.01 eV, at room temperature, from photoluminescence excitation spectra, on an Eu-doped single crystal, taken here to be of the form with space group R-3m (Jarý et al., Materials, 2015).", "Measured on KYS2 (R-3m): band gap 4.01 eV (doped, band edge in photoluminescence excitation).", "Measured: volume 25.54 Å³/atom (293 K, diffraction)."], "structure": {"cell": {"a": 4.025, "c": 21.805}, "sites": [["K", "3a", 0, 0, 0], ["Y", "3b", 0, 0, 0.5], ["S", "6c", 0, 0, 0.2348]], "relaxed_in": "r²SCAN+rVV10", "before_relaxation": {"source": "a measured one from the Crystallography Open Database", "space_group": "R-3m", "cell": {"a": 4.022, "c": 21.884}, "sites": [["K", "3a", 0, 0, 0], ["Y", "3b", 0, 0, 0.5], ["S", "6c", 0, 0, 0.2344]]}}, "notes_on_the_results": {"notes": ["Through its 6 S, Y shares edges with 6 Y. That count leaves out K.", "The Y₂S₃ in the mixture lies 10 meV per atom below a measured form, which is in space group P2_1/m (COD 4030479).", "The relaxed crystal is itself among the listed phases, one from the Materials Project, and the Materials Project or the COD lists a sample in its space group.", "No moments survive from a start with parallel spins.", "The band gap is indirect, from Γ to the zone-boundary point k = (0, 0.5, 1). The least direct gap lies at the zone-boundary point k = (0, 0.5, 1). Here k is in the reciprocal axes of the conventional cell."]}, "run_times": {"relaxation_and_ground_state": ["r²SCAN+rVV10 single point, 2 runs (4 atoms): 5 s (108 k-points, spin-polarised) and 7 s (400 k-points) on 4 vCPUs (AMD EPYC).", "r²SCAN+rVV10 relaxation (4 atoms, 108 k-points, 5 steps): 5 s on 4 vCPUs (AMD EPYC).", "r²SCAN+rVV10 single point with band energies, 2 runs (4 atoms, 108 k-points): 6 s (bands at 68 k-points) and 6 s (bands at 8 k-points) on 4 vCPUs (AMD EPYC).", "Together these used 1.9 vCPU-minutes."]}}